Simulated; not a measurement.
{"formula": "Sc2NiPtSb2", "space_group": "Pm", "property": "band gap", "method": {"name": "HSE06, without phonons or spin–orbit coupling, but for the values that name the coupling", "program": "dft", "known_error": "In our tests on eight compounds of Cr, Fe, Co or Ni without moments, HSE06's gap was always wider than the measured one, by 0.5 to 2.3 eV, about as much as it lay above plain r²SCAN's."}, "notes": ["The change that spin–orbit coupling makes to the gap is from HSE06 made self-consistent with it.", "Coordinates of k are in the reciprocal axes of the conventional cell.", "The remaining notes are on the crystal's structure and ground state.", "The ground state's band edges weren't searched for again with spin–orbit coupling, so its gap with that may be too wide. The ground state's two gaps alone don't show whether spin–orbit coupling has inverted the bands."], "caution": "Some of these results are doubtful; see the notes after them.", "values": {"band_gap_eV": 0.33, "gap_type": "indirect", "valence_top_at": "Γ", "conduction_bottom_at": "zone-boundary point k = (0.5, 0.5, −0.5)", "least_direct_gap_eV": 0.54, "least_direct_gap_at": "Γ", "band_gap_with_spin_orbit_eV": 0.21, "least_direct_gap_with_spin_orbit_eV": 0.42}, "structure": {"cell": {"a": 7.633, "b": 4.397, "c": 14.588, "beta": 99.86}, "sites": [["Sc", "1a", 0, 0, 0], ["Sc", "1a", 0.2443, 0, 0.7513], ["Sc", "1a", 0.4929, 0, 0.5023], ["Sc", "1a", 0.7465, 0, 0.2438], ["Sc", "1b", 0.0025, 0.5, 0.5029], ["Sc", "1b", 0.2449, 0.5, 0.2439], ["Sc", "1b", 0.4996, 0.5, 0.0026], ["Sc", "1b", 0.7553, 0.5, 0.7542], ["Ni", "1a", 0.1847, 0, 0.5648], ["Ni", "1a", 0.6867, 0, 0.0607], ["Ni", "1a", 0.9383, 0, 0.8153], ["Ni", "1b", 0.185, 0.5, 0.0603], ["Pt", "1a", 0.4335, 0, 0.3103], ["Pt", "1b", 0.4366, 0.5, 0.8144], ["Pt", "1b", 0.6861, 0.5, 0.565], ["Pt", "1b", 0.9352, 0.5, 0.3108], ["Sb", "1a", 0.1237, 0, 0.3805], ["Sb", "1a", 0.3706, 0, 0.1178], ["Sb", "1a", 0.6349, 0, 0.8791], ["Sb", "1a", 0.8836, 0, 0.6309], ["Sb", "1b", 0.1168, 0.5, 0.878], ["Sb", "1b", 0.3633, 0.5, 0.6241], ["Sb", "1b", 0.6228, 0.5, 0.375], ["Sb", "1b", 0.8721, 0.5, 0.1182]], "relaxed_in": "r²SCAN", "starting_structure": "a calculated one from the Open Quantum Materials Database"}, "ground_state": {"method": "r²SCAN", "program": "dft", "energy_above_hull_meV_per_atom": 14, "band_gap_eV": 0.24, "band_gap_with_spin_orbit_eV": 0.13, "magnetic_order": "none"}, "notes_on_the_results": {"notes": ["In so narrow a gap the coupling may have inverted the bands, which this calculation doesn't check."]}, "run_times": {"this_property": ["HSE06 single point with band energies, 4 runs (24 atoms): from 54 s (30 k-points, bands at 5 k-points) to 73 s (32 k-points, bands at 5 k-points) on 32 vCPUs (AMD EPYC), summing to 4.1 min.", "HSE06 single point with band energies, 2 runs (24 atoms, 8 k-points): 33 s (bands at 3 k-points) and 46 s (bands at 5 k-points) on 16 vCPUs (AMD EPYC).", "HSE06+SOC single point with band energies, 2 runs (24 atoms, 30 k-points): 28 min (bands at 1 k-point) and 40 min (bands at 5 k-points) on 8 vCPUs (AMD EPYC).", "Together these used 12 vCPU-hours."]}}